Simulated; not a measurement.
{"series": "Si adatoms on faces of Mo", "what_changes": "the face", "about": "These values are gathered from the members' own records, and the series may have further members that aren't given here. A pair of members is compared in the methods that have both. The methods disagree on it if two put it in opposite orders, each by more than any stated margin, and it's otherwise too close to tell if one is within that margin. Signs are counted likewise. A percentage is null where the mean size is within the margin. Agreement between methods doesn't show that they're right.", "quantities": [{"quantity": "barrier for hopping, in the easiest direction, in eV", "methods_and_checks": ["Plane-wave PAW in the DFT code. Sites and paths were searched on a learned potential that was corrected to each member's first method, and were converged in every semilocal one, while any hybrid's values are single points. A barrier for hopping is the highest saddle on the lowest route that was found from the adatom's lowest site to a copy of it, less that site's energy. On flat faces, mostly of metals, r²SCAN+rVV10's barriers have a median error of 26% against 87 measurements, which misses our mark of 20%."], "members": [{"member": "Mo(100)", "note": "Its own record lists a doubt.", "PBEsol": 1.568, "r²SCAN+rVV10": 1.653, "RPBE": 1.524}, {"member": "Mo(110)", "r²SCAN+rVV10": 0.776, "PBEsol": 0.741, "RPBE": 0.698}, {"member": "Mo(211)", "note": "Its own record lists a doubt.", "r²SCAN+rVV10": 0.614, "PBEsol": 0.574, "RPBE": 0.537}], "agreement": {"margin": 0.02, "all methods": {"on_each_member's_sign": {"agree": 3, "disagree": 0}, "on_each_pair's_order": {"agree": 3, "disagree": 0}}, "r²SCAN+rVV10 against PBEsol": {"on_each_member's_sign": {"agree": 3, "disagree": 0}, "on_each_pair's_order": {"agree": 3, "disagree": 0}, "mean_difference": 0.0533, "mean_absolute_difference_as_percent_of_the_mean_size": 5.5, "mean_absolute_difference_in_changes_between_members_as_percent_of_their_mean_size": 5.0}, "RPBE against PBEsol": {"on_each_member's_sign": {"agree": 3, "disagree": 0}, "on_each_pair's_order": {"agree": 3, "disagree": 0}, "mean_difference": -0.0413, "mean_absolute_difference_as_percent_of_the_mean_size": 4.3, "mean_absolute_difference_in_changes_between_members_as_percent_of_their_mean_size": 0.7}}}, {"quantity": "barrier for hopping, in any other direction, in eV", "methods_and_checks": ["Plane-wave PAW in the DFT code. Sites and paths were searched on a learned potential that was corrected to each member's first method, and were converged in every semilocal one, while any hybrid's values are single points. A barrier for hopping is the highest saddle on the lowest route that was found from the adatom's lowest site to a copy of it, less that site's energy. On flat faces, mostly of metals, r²SCAN+rVV10's barriers have a median error of 26% against 87 measurements, which misses our mark of 20%."], "members": [{"member": "Mo(100)", "note": "Its own record lists a doubt.", "PBEsol": 2.098, "r²SCAN+rVV10": 1.992, "RPBE": 1.879}, {"member": "Mo(211)", "note": "Its own record lists a doubt.", "r²SCAN+rVV10": 1.968, "PBEsol": 1.982, "RPBE": 1.742}], "agreement": {"margin": 0.02, "all methods": {"on_each_member's_sign": {"agree": 2, "disagree": 0}, "on_each_pair's_order": {"agree": 1, "disagree": 0}}, "r²SCAN+rVV10 against PBEsol": {"on_each_member's_sign": {"agree": 2, "disagree": 0}, "on_each_pair's_order": {"agree": 1, "disagree": 0}, "mean_difference": -0.06, "mean_absolute_difference_as_percent_of_the_mean_size": 2.9, "mean_absolute_difference_in_changes_between_members_as_percent_of_their_mean_size": 79.3}, "RPBE against PBEsol": {"on_each_member's_sign": {"agree": 2, "disagree": 0}, "on_each_pair's_order": {"agree": 1, "disagree": 0}, "mean_difference": -0.229, "mean_absolute_difference_as_percent_of_the_mean_size": 11.2, "mean_absolute_difference_in_changes_between_members_as_percent_of_their_mean_size": 18.1}}}, {"quantity": "barrier for exchange with a surface atom, in eV", "methods_and_checks": ["Plane-wave PAW in the DFT code. Sites and paths were searched on a learned potential that was corrected to each member's first method, and were converged in every semilocal one, while any hybrid's values are single points. In an exchange the adatom takes a surface atom's place, and that atom becomes the adatom. On flat faces, mostly of metals, r²SCAN+rVV10's barriers have a median error of 26% against 87 measurements, which misses our mark of 20%."], "members": [{"member": "Mo(100)", "note": "Its own record lists a doubt.", "PBEsol": 1.895, "r²SCAN+rVV10": 2.012, "RPBE": 1.806}, {"member": "Mo(211)", "note": "Its own record lists a doubt.", "r²SCAN+rVV10": 1.77, "PBEsol": 1.68, "RPBE": 1.559}], "agreement": {"margin": 0.02, "all methods": {"on_each_member's_sign": {"agree": 2, "disagree": 0}, "on_each_pair's_order": {"agree": 1, "disagree": 0}}, "r²SCAN+rVV10 against PBEsol": {"on_each_member's_sign": {"agree": 2, "disagree": 0}, "on_each_pair's_order": {"agree": 1, "disagree": 0}, "mean_difference": 0.104, "mean_absolute_difference_as_percent_of_the_mean_size": 5.8, "mean_absolute_difference_in_changes_between_members_as_percent_of_their_mean_size": 12.6}, "RPBE against PBEsol": {"on_each_member's_sign": {"agree": 2, "disagree": 0}, "on_each_pair's_order": {"agree": 1, "disagree": 0}, "mean_difference": -0.105, "mean_absolute_difference_as_percent_of_the_mean_size": 5.9, "mean_absolute_difference_in_changes_between_members_as_percent_of_their_mean_size": 14.9}}}, {"quantity": "adsorption energy, in eV", "methods_and_checks": ["Plane-wave PAW in the DFT code. Sites and paths were searched on a learned potential that was corrected to each member's first method, and were converged in every semilocal one, while any hybrid's values are single points. An adsorption energy is from the clean slab and the free atom, and is negative where the atom binds. Against 26 measured adsorption energies of metal atoms, nearly all on metals, r²SCAN+rVV10's median error is 26% (0.53 eV; always guessing the measured median gives 15%), and it binds too strongly in 21. That misses our mark of 10%."], "members": [{"member": "Mo(100)", "note": "Its own record lists a doubt.", "PBEsol": -7.209, "r²SCAN+rVV10": -6.967, "RPBE": -6.25}, {"member": "Mo(110)", "r²SCAN+rVV10": -5.824, "PBEsol": -5.924, "RPBE": -5.143}, {"member": "Mo(211)", "note": "Its own record lists a doubt.", "r²SCAN+rVV10": -6.357, "PBEsol": -6.501, "RPBE": -5.596}], "agreement": {"margin": 0.02, "all methods": {"on_each_member's_sign": {"agree": 3, "disagree": 0}, "on_each_pair's_order": {"agree": 3, "disagree": 0}}, "r²SCAN+rVV10 against PBEsol": {"on_each_member's_sign": {"agree": 3, "disagree": 0}, "on_each_pair's_order": {"agree": 3, "disagree": 0}, "mean_difference": 0.162, "mean_absolute_difference_as_percent_of_the_mean_size": 2.5, "mean_absolute_difference_in_changes_between_members_as_percent_of_their_mean_size": 11.1}, "RPBE against PBEsol": {"on_each_member's_sign": {"agree": 3, "disagree": 0}, "on_each_pair's_order": {"agree": 3, "disagree": 0}, "mean_difference": 0.882, "mean_absolute_difference_as_percent_of_the_mean_size": 13.5, "mean_absolute_difference_in_changes_between_members_as_percent_of_their_mean_size": 13.9}}}]}